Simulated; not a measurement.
{"formula": "YVMnSi2", "space_group": "I-4m2", "property": "optical response and colour of a metal", "method": {"name": "r²SCAN", "program": "dft", "known_error": "In our tests on 21 metals, its reflectance near 633 nm missed the measured one by 4 percentage points in the median, but by 19 to 28 in copper, TiN and AuAl₂, and in an earlier test by 38 in VN."}, "notes": ["The spectrum is that of independent particles, without local fields or spin–orbit coupling. The free electrons' damping isn't calculated, but taken as 0.1 eV. The transitions between bands are smeared by 0.1 eV, and their lifetimes, which would smooth peaks and dips, are left out.", "A reflectance is a flat surface's at normal incidence, and the colour is that of its mirror reflection in daylight. They and ε are means over polarisations. The film is free-standing and has that mean ε, and the sunlight is AM1.5G. The sphere is far smaller than the wavelength, and a value for a range is a mean over photon energy.", "These are the figures of the magnetic order that is given, and can change much with that order. The plasma energy and colour can be far off if the moments are false.", "The lowest plasmon is taken as the first energy at which ε₁ rises through zero with an ε₂ under 2, or under 5 if that zero is sharp. The strongest peak of energy loss can lie far higher. Over 8 eV ε₁ often grazes zero, so the plasmon can be many eV wide, and another zero could have counted. Its energy hasn't been tested against measurement.", "The remaining notes are on the crystal's structure and ground state.", "r²SCAN can give a metal moments that are too large, or that the real one lacks, and can choose the wrong order."], "structure": {"cell": {"a": 3.959, "c": 10.742}, "sites": [["Y", "2a", 0, 0, 0], ["V", "2c", 0, 0.5, 0.25], ["Mn", "2d", 0, 0.5, 0.75], ["Si", "4e", 0, 0, 0.3886]], "relaxed_in": "r²SCAN", "starting_structure": "a calculated one from the Alexandria database"}, "values": {"unscreened_plasma_energy_of_free_electrons_eV": 2.26, "least_unscreened_plasma_energy_over_polarisations_eV": 2.2, "polarisation_of_plasmon_and_onset": "none, as they are those of the mean ε", "lowest_plasmon_eV": 16.9, "interband_onset_eV": null, "reflectance_percent": {"450 nm": 46, "550 nm": 51, "633 nm": 51, "650 nm": 51}, "permittivity_at_633_nm": {"ε1": 8.2, "ε2": 22}, "interband_ε2": {"0.5 eV": 27, "0.75 eV": 24, "1 eV": 21, "1.25 eV": 22, "1.5 eV": 21, "2 eV": 22, "3 eV": 14, "5 eV": 8.1}, "colour_CIELAB": {"L*": 76, "a*": 0, "b*": 5, "C*": 5}, "sunlight_absorbed_by_an_opaque_piece_percent": 50, "daylight_through_a_10_nm_film_percent": 22, "width_of_hyperbolic_range_eV": 0.0, "absorption_of_a_small_sphere_in_water_um2_per_um3": {"400 to 700 nm": 13, "700 to 1350 nm": 4.4}, "mean_interband_ε2_from_800_to_2500_nm": 23}, "ground_state": {"method": "r²SCAN", "program": "dft", "energy_above_hull_meV_per_atom": 18, "magnetic_order": "ferrimagnetic"}, "notes_on_the_results": {"notes": ["The free electrons' plasma energy is 2.26 eV (2.3 across c and 2.2 along c). The mean ε₁ first rises through zero at 0.40 eV, but with an ε₂ of 35 that is too damped to count as a plasmon. The lowest zero that is sharp, or has little loss, is the plasmon at 16.90 eV.", "The mean ε₂ of the transitions between bands is already over 1 at 0.3 eV, the lowest energy that is looked at, so no onset is given. A clear window, in which it stays under 1 just above the plasmon, is looked for only where the plasmon lies under 5 eV.", "The absorption of a small sphere of it in water has no strong, clear peak between 0.5 and 5 eV, but rises to 54 μm² per μm³ by 5 eV. The sphere's plasmon needs ε₁ near −3.5 and a small ε₂.", "From 4.14 eV to 5.10 eV, ε₁ is negative for one polarisation and positive for another, and that is the widest of several such stretches. But to count as hyperbolic it has to be larger in size than ε₂ in both, and no such range is 0.05 eV wide. Within that stretch it comes nearest at 4.36 eV, where ε is 2.0 + 8.9i across c and −2.0 + 8.1i along c."]}, "run_times": {"this_property": ["r²SCAN single point with independent-particle optics (5 atoms, 972 k-points, 486-point k-mesh for the optics, 66 bands, k·p interpolation between the k-points, spin-polarised): 55 s on 4 vCPUs (AMD EPYC)."]}}